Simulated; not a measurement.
{"formula": "TaO2", "space_group": "Pbca", "property": "Raman spectrum", "method": {"name": "harmonic modes at Γ, from force constants by perturbation theory in r²SCAN", "program": "The DFT code, with our own scripts for the modes and their symmetries", "known_error": "In our tests on 8 metals, half of 23 measured Raman lines were met within 2.1%, but three were 13 to 15% off."}, "notes": ["Only a few kinds of bond are examined in naming a mode's motion, so it may also stretch others.", "The lines' areas aren't calculated.", "The k-points can move a metal's low modes far: in our tests a denser mesh raised one by half in one metal, and made a large imaginary one real in another.", "The values leave out spin–orbit coupling."], "caution": "Some of these results are doubtful; see the notes after them.", "values": {"lines_allowed_by_symmetry": 36, "strongest_line_cm-1": null, "strongest_line_percent_of_area": null, "strongest_line_efficiency_1e-9_per_cm_per_sr": null, "total_efficiency_1e-9_per_cm_per_sr": null, "lines": [{"frequency_cm-1": 113, "symmetry": "Ag", "kinetic_energy_and_motion": "Ta 96%"}, {"frequency_cm-1": 124, "symmetry": "Ag", "kinetic_energy_and_motion": "Ta 93%"}, {"frequency_cm-1": 130, "symmetry": "B3g", "kinetic_energy_and_motion": "Ta 96%"}, {"frequency_cm-1": 133, "symmetry": "B2g", "kinetic_energy_and_motion": "Ta 96%"}, {"frequency_cm-1": 134, "symmetry": "B1g", "kinetic_energy_and_motion": "Ta 90%"}, {"frequency_cm-1": 182, "symmetry": "B1g", "kinetic_energy_and_motion": "Ta 94%"}, {"frequency_cm-1": 187, "symmetry": "B2g", "kinetic_energy_and_motion": "Ta 81%, O 19%"}, {"frequency_cm-1": 195, "symmetry": "B1g", "kinetic_energy_and_motion": "Ta 79%, O 21%"}, {"frequency_cm-1": 210, "symmetry": "B3g", "kinetic_energy_and_motion": "Ta 99%"}, {"frequency_cm-1": 213, "symmetry": "Ag", "kinetic_energy_and_motion": "O 79%, Ta 21%"}, {"frequency_cm-1": 219, "symmetry": "B2g", "kinetic_energy_and_motion": "Ta 91%"}, {"frequency_cm-1": 232, "symmetry": "B3g", "kinetic_energy_and_motion": "Ta 98%"}, {"frequency_cm-1": 238, "symmetry": "B1g", "kinetic_energy_and_motion": "O 78%, Ta 22%"}, {"frequency_cm-1": 243, "symmetry": "Ag", "kinetic_energy_and_motion": "O 70%, Ta 30%"}, {"frequency_cm-1": 273, "symmetry": "B2g", "kinetic_energy_and_motion": "O 95%"}, {"frequency_cm-1": 278, "symmetry": "B2g", "kinetic_energy_and_motion": "O 76%, Ta 24%"}, {"frequency_cm-1": 294, "symmetry": "Ag", "kinetic_energy_and_motion": "Ta 52%, O 48%"}, {"frequency_cm-1": 309, "symmetry": "B3g", "kinetic_energy_and_motion": "O 99%"}, {"frequency_cm-1": 354, "symmetry": "B3g", "kinetic_energy_and_motion": "O 99%"}, {"frequency_cm-1": 361, "symmetry": "Ag", "kinetic_energy_and_motion": "O 97%; stretches Ta–O"}, {"frequency_cm-1": 374, "symmetry": "B1g", "kinetic_energy_and_motion": "O 95%"}, {"frequency_cm-1": 428, "symmetry": "B3g", "kinetic_energy_and_motion": "O 99%"}, {"frequency_cm-1": 446, "symmetry": "B1g", "kinetic_energy_and_motion": "O 99%; stretches Ta–O"}, {"frequency_cm-1": 454, "symmetry": "B2g", "kinetic_energy_and_motion": "O 100%"}, {"frequency_cm-1": 467, "symmetry": "Ag", "kinetic_energy_and_motion": "O 98%; stretches Ta–O"}, {"frequency_cm-1": 489, "symmetry": "B1g", "kinetic_energy_and_motion": "O 97%; stretches Ta–O"}, {"frequency_cm-1": 522, "symmetry": "B3g", "kinetic_energy_and_motion": "O 100%; stretches Ta–O"}, {"frequency_cm-1": 526, "symmetry": "B2g", "kinetic_energy_and_motion": "O 99%; stretches Ta–O"}, {"frequency_cm-1": 563, "symmetry": "Ag", "kinetic_energy_and_motion": "O 98%; stretches Ta–O"}, {"frequency_cm-1": 569, "symmetry": "B3g", "kinetic_energy_and_motion": "O 97%; stretches Ta–O"}, {"frequency_cm-1": 585, "symmetry": "B2g", "kinetic_energy_and_motion": "O 98%; stretches Ta–O"}, {"frequency_cm-1": 644, "symmetry": "B1g", "kinetic_energy_and_motion": "O 98%; stretches Ta–O"}, {"frequency_cm-1": 668, "symmetry": "Ag", "kinetic_energy_and_motion": "O 99%; stretches Ta–O"}, {"frequency_cm-1": 738, "symmetry": "B2g", "kinetic_energy_and_motion": "O 98%; stretches Ta–O"}, {"frequency_cm-1": 752, "symmetry": "B1g", "kinetic_energy_and_motion": "O 97%; stretches Ta–O"}, {"frequency_cm-1": 791, "symmetry": "B3g", "kinetic_energy_and_motion": "O 100%; stretches Ta–O"}], "optical_modes_by_where_symmetry_allows_them": {"Raman": "9Ag + 9B1g + 9B2g + 9B3g", "infrared": "8B1u + 8B2u + 8B3u", "neither Raman nor infrared": "9Au"}}, "structure": {"cell": {"a": 5.293, "b": 9.224, "c": 5.696}, "sites": [["Ta", "8c", 0.0934, 0.1207, 0.111], ["O", "8c", 0.0707, 0.7417, 0.1083], ["O", "8c", 0.2543, 0.5027, 0.3606]], "relaxed_in": "r²SCAN", "starting_structure": "a guess, made by putting other elements into another crystal's structure, and relaxing or resizing it with learned potentials"}, "ground_state": {"method": "r²SCAN", "program": "dft", "energy_above_hull_meV_per_atom": 50, "magnetic_order": "none"}, "notes_on_the_results": {"notes": ["In r²SCAN the crystal has no gap, so any laser would be in resonance.", "A separate calculation of its harmonic spectrum, by frozen waves, found no imaginary mode at its own wavevectors.", "The remaining notes are on the crystal's structure and ground state.", "Another structure of this formula, in space group I4_1/a, lies 11 meV per atom below the crystal.", "The ground state's bands, in r²SCAN, touch or overlap only slightly, and that functional can close a real gap.", "Spin–orbit coupling takes the ground state's density of states at the Fermi level from 0.05 to 0.01 per eV per atom."]}, "run_times": {"this_property": ["r²SCAN DFPT Γ-point phonons with their ground state (24 atoms, 336 k-points): 30 min on 16 vCPUs (AMD EPYC)."]}}